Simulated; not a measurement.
{"material": "amorphous SiO₂/largely crystalline HfO₂ with an oxide layer of 75% U and 25% Te", "family": "dipole layers between amorphous silica and largely crystalline hafnia", "design": {"dopant": "Te", "codopant": "U", "share": 75}, "added_cations_1e14_per_cm2": {"Te": 1.81, "U": 5.44}, "method": "Learned potentials made this structure. NEP89 quenched the two films, and PET-MAD relaxed them, and then, with every mass set to 25 u, melted the middle of the stack at 5000 K, held it at 3200 K for 4.5 ps, cooled it to 1400 K in 9 ps and then to 100 K, and relaxed it. r²SCAN at 500 eV (PAW, Γ point, dipole correction) then relaxed it for up to 12 steps, towards 0.12 eV/Å. Atoms tagged 0 stayed where the potentials put them, and those tagged 2 moved as one body. The undoped stacks' and crystalline oxides' values were calculated beforehand in the DFT code, with the same PAW files. A threshold shift is the vacuum step of a blank, which is the same stack with a layer of HfO₂, less this stack's.", "check_against_measurements": "This method missed its check: for six elements, differences between mean shifts were 0.32 V off, where 0.25 was allowed and predicting no change gives 0.44. That supports a large change's direction, and not its size. The other quantities are unchecked. No measured shift was compared for Te. No measured shift was compared for U.", "limits": "There is no silicon channel, gate metal or fixed charge, and the layer was put at the interface by hand. The potentials have no explicit long-range electrostatics. PET-MAD's energies favour large dipoles more than r²SCAN's do, so it probably exaggerates differences between layers. The slab's free faces can set its gap. The melt's height is fixed by an assumed volume for each oxide, which the added thickness mostly repeats.", "note": "This is one small glass. Its step scatters from glass to glass by 0.6 to 1.2 V, depending on the layer, so only the mean of many is a prediction. A state's shares are as the DFT code divides it among the atoms, and another division would give other shares.", "zero_of_the_shifts": "The blank only adds HfO₂ to HfO₂, which should shift nothing, yet its vacuum step lies 0.26 ± 0.05 V from that of the stack with no layer, for an unknown cause. So the zero of these shifts is unsure by about that much, and those from the blank were mostly more negative than the measured ones.", "threshold_shift_of_all_cells_V": {"mean": -0.305, "standard_error": 0.071, "cells": 121, "mean_from_the_stack_with_no_layer": -0.029}, "r2SCAN": {"vacuum_step_hafnia_less_silica_eV": -1.678, "slab_gap_eV": 1.253, "highest_filled_state_shares": {"Si": 0.0, "O": 0.72, "Hf": 0.01, "U": 0.26, "Te": 0.0}, "lowest_empty_state_shares": {"Si": 0.0, "O": 0.1, "Hf": 0.0, "U": 0.9, "Te": 0.0}, "threshold_shift_V": 0.517, "largest_force_left_eV_per_angstrom": 0.118, "dopants": {"Te": {"effective_coordination_number": 2.99, "oxygen_bond_angstrom": 1.892, "share_of_its_oxygens_on_Si": 0.0, "share_of_its_oxygens_on_Hf": 0.83}, "U": {"effective_coordination_number": 4.4, "oxygen_bond_angstrom": 2.001, "share_of_its_oxygens_on_Si": 0.11, "share_of_its_oxygens_on_Hf": 0.71}}, "Si_O_Si_bridges": 43, "oxygens_on_one_Si": 10, "O_O_bonds": 0}, "structure_from_the_learned_potentials": {"cell_angstrom": [10.5, 10.5, 31.0], "elements": "Si Si O O Si O Si O Si Si O O O O O O Si O O Si O O Si O O O O O Si O O O O Si O O Si Si O O Si O Si Si O O Si Si O O O O O O Si O O O O O O O Si O O Si O Si Si O O Si O O O O O O Hf O Hf O O O Hf O O O O O O O Hf O O Hf O O O Hf O Hf Hf Hf Hf O Hf O Hf Hf O Hf O O O O O Hf O O Hf Hf O O Hf Hf O O O O O O O O O Hf Hf O O O Hf O Hf Hf O U O Te O O O O O Te O O O O O O O O O U U U O U O U O O O O", "tags": "010100001110000111011110010011111110011000011100010101100011100111101110222111122111211111221222111121221221211221212112212121111211122211211112111111111111111111111111111111", "positions_angstrom": [[4.026, 0.804, 6.302], [9.025, 4.2, 11.08], [7.85, 9.579, 5.455], [7.773, 6.916, 9.864], [6.425, 9.243, 6.213], [7.815, 1.216, 8.669], [9.622, 6.257, 6.131], [5.628, 2.714, 8.949], [4.898, 7.923, 10.814], [2.834, 2.585, 10.821], [1.635, 5.842, 12.25], [0.784, 2.546, 5.61], [5.471, 4.987, 5.662], [0.204, 5.222, 5.43], [9.85, 6.064, 7.749], [5.348, 7.664, 9.293], [6.937, 2.078, 9.766], [1.985, 9.846, 9.61], [6.724, 6.075, 7.723], [6.401, 6.462, 9.183], [10.071, 4.563, 9.862], [3.565, 3.91, 10.289], [10.224, 3.505, 13.912], [9.876, 7.841, 5.784], [8.093, 5.905, 5.621], [4.75, 9.506, 10.978], [2.8, 4.302, 5.55], [1.184, 4.244, 7.623], [7.754, 6.955, 11.484], [6.36, 1.12, 10.964], [1.529, 6.186, 9.481], [2.112, 1.93, 9.527], [2.629, 5.089, 18.661], [4.764, 4.061, 9.229], [5.738, 5.166, 9.891], [3.598, 0.368, 7.835], [8.024, 10.09, 8.579], [1.971, 6.73, 10.974], [0.748, 7.516, 15.292], [4.524, 2.376, 6.145], [1.084, 0.961, 5.914], [5.212, 10.276, 5.829], [9.383, 9.387, 6.025], [8.807, 9.648, 11.471], [9.74, 3.519, 12.36], [3.947, 1.556, 11.406], [1.238, 4.073, 6.011], [2.177, 0.593, 8.624], [4.113, 4.438, 7.802], [4.858, 0.075, 13.257], [6.049, 7.687, 5.814], [3.56, 7.079, 10.993], [2.629, 0.649, 5.433], [7.025, 9.265, 14.46], [8.061, 10.491, 14.256], [6.734, 9.429, 7.815], [9.28, 9.691, 7.63], [1.032, 0.646, 7.501], [7.902, 3.203, 10.42], [1.942, 2.814, 12.123], [10.226, 10.193, 10.952], [10.432, 10.447, 5.332], [4.257, 4.004, 6.245], [8.304, 0.116, 12.634], [8.266, 5.47, 11.808], [1.242, 9.683, 11.037], [7.952, 9.585, 10.096], [0.467, 5.274, 8.643], [5.07, 0.435, 11.678], [8.731, 8.112, 12.019], [6.612, 4.204, 13.831], [6.55, 6.152, 6.128], [5.5, 9.66, 24.856], [7.965, 8.241, 23.513], [2.95, 9.784, 24.969], [2.225, 9.867, 17.367], [10.461, 5.508, 17.455], [0.066, 8.063, 22.85], [7.132, 3.192, 15.583], [10.473, 9.811, 25.012], [9.801, 1.237, 24.659], [4.311, 9.917, 21.311], [2.575, 2.866, 21.291], [1.665, 2.846, 17.536], [9.568, 4.574, 24.526], [9.064, 3.653, 15.035], [0.068, 4.102, 19.753], [2.013, 10.282, 14.812], [4.755, 6.364, 20.361], [0.141, 4.675, 22.836], [3.061, 6.441, 24.897], [7.99, 4.389, 23.342], [3.646, 4.739, 20.414], [0.565, 2.9, 24.806], [8.434, 6.267, 24.987], [6.721, 9.845, 23.286], [9.475, 10.059, 14.958], [8.291, 0.785, 19.274], [5.059, 3.204, 20.996], [9.495, 0.84, 21.057], [5.529, 1.185, 23.05], [5.153, 8.755, 14.306], [4.204, 8.123, 24.407], [1.894, 2.896, 23.28], [6.357, 2.9, 19.09], [2.717, 8.15, 22.993], [1.606, 9.847, 23.363], [3.7, 7.338, 13.78], [4.256, 0.937, 24.66], [0.978, 6.044, 19.346], [6.531, 9.799, 17.436], [9.627, 7.916, 24.564], [0.374, 6.326, 24.868], [5.574, 8.144, 22.635], [2.795, 4.688, 23.052], [8.906, 2.581, 21.537], [5.782, 1.627, 25.668], [8.78, 8.037, 21.232], [7.648, 4.21, 19.768], [8.652, 2.846, 25.368], [6.93, 6.215, 23.47], [3.379, 3.938, 16.924], [8.04, 0.757, 23.938], [0.201, 1.003, 22.914], [4.324, 4.824, 24.561], [1.938, 6.294, 14.196], [5.953, 6.845, 14.969], [3.019, 0.906, 19.37], [5.375, 4.999, 22.923], [3.481, 2.901, 24.731], [4.594, 3.702, 18.6], [0.483, 2.101, 14.165], [0.407, 1.432, 19.65], [5.553, 6.653, 24.844], [2.734, 1.032, 23.139], [1.688, 6.351, 23.299], [8.928, 4.609, 21.146], [5.164, 3.887, 15.941], [6.013, 4.18, 25.348], [8.903, 8.067, 17.272], [5.29, 8.196, 20.494], [9.812, 9.278, 19.947], [0.587, 9.458, 15.873], [6.842, 2.694, 24.428], [8.63, 6.586, 14.422], [2.406, 1.418, 13.696], [6.126, 7.351, 11.861], [0.002, 2.789, 18.341], [8.116, 10.015, 21.739], [4.387, 9.184, 16.013], [10.327, 10.35, 17.553], [7.451, 1.376, 14.788], [7.753, 6.334, 21.66], [4.682, 10.269, 17.524], [1.368, 7.93, 18.864], [7.207, 8.35, 19.904], [1.927, 0.04, 12.22], [3.042, 2.408, 15.224], [5.705, 1.068, 19.754], [4.325, 8.933, 18.832], [7.75, 4.995, 16.651], [3.91, 4.349, 13.224], [1.195, 8.116, 11.311], [8.44, 9.636, 18.24], [5.054, 5.388, 14.165], [1.668, 9.867, 19.23], [2.031, 5.982, 21.079], [4.188, 1.39, 21.069], [3.047, 5.45, 15.672], [9.33, 5.938, 15.933], [6.997, 2.33, 17.379], [0.573, 4.812, 14.436], [9.84, 6.472, 20.467], [1.474, 9.948, 21.233]]}, "structure_after_r2SCAN": {"cell_angstrom": [10.5, 10.5, 31.0], "elements": "Si Si O O Si O Si O Si Si O O O O O O Si O O Si O O Si O O O O O Si O O O O Si O O Si Si O O Si O Si Si O O Si Si O O O O O O Si O O O O O O O Si O O Si O Si Si O O Si O O O O O O Hf O Hf O O O Hf O O O O O O O Hf O O Hf O O O Hf O Hf Hf Hf Hf O Hf O Hf Hf O Hf O O O O O Hf O O Hf Hf O O Hf Hf O O O O O O O O O Hf Hf O O O Hf O Hf Hf O U O Te O O O O O Te O O O O O O O O O U U U O U O U O O O O", "tags": "010100001110000111011110010011111110011000011100010101100011100111101110222111122111211111221222111121221221211221212112212121111211122211211112111111111111111111111111111111", "positions_angstrom": [[4.026, 0.804, 6.302], [9.045, 4.14, 11.063], [7.85, 9.579, 5.455], [7.809, 6.838, 9.882], [6.425, 9.243, 6.213], [7.815, 1.216, 8.669], [9.622, 6.257, 6.131], [5.628, 2.714, 8.949], [4.938, 7.862, 10.83], [2.844, 2.55, 10.814], [1.657, 5.736, 12.18], [0.784, 2.546, 5.61], [5.471, 4.987, 5.662], [0.204, 5.222, 5.43], [9.85, 6.064, 7.749], [5.411, 7.666, 9.314], [6.928, 2.067, 9.762], [2.015, 9.821, 9.591], [6.724, 6.075, 7.723], [6.428, 6.436, 9.189], [10.09, 4.542, 9.862], [3.572, 3.882, 10.304], [10.244, 3.319, 13.842], [9.876, 7.841, 5.784], [8.093, 5.905, 5.621], [4.799, 9.434, 11.068], [2.8, 4.302, 5.55], [1.184, 4.244, 7.623], [7.797, 6.88, 11.499], [6.366, 1.094, 10.963], [1.552, 6.176, 9.451], [2.09, 1.924, 9.53], [2.705, 4.742, 18.616], [4.758, 4.052, 9.226], [5.728, 5.157, 9.889], [3.598, 0.368, 7.835], [8.024, 10.09, 8.579], [2.007, 6.672, 10.947], [0.788, 7.311, 15.212], [4.524, 2.376, 6.145], [1.084, 0.961, 5.914], [5.212, 10.276, 5.829], [9.383, 9.387, 6.025], [8.848, 9.573, 11.439], [9.754, 3.369, 12.3], [3.946, 1.489, 11.358], [1.238, 4.073, 6.011], [2.177, 0.593, 8.624], [4.113, 4.438, 7.802], [4.83, 0.07, 13.282], [6.049, 7.687, 5.814], [3.592, 7.028, 10.959], [2.629, 0.649, 5.433], [7.016, 9.117, 14.329], [8.079, 10.325, 14.195], [6.734, 9.429, 7.815], [9.28, 9.691, 7.63], [1.032, 0.646, 7.501], [7.889, 3.198, 10.399], [1.956, 2.72, 12.134], [10.27, 10.13, 10.946], [10.432, 10.447, 5.332], [4.257, 4.004, 6.245], [8.333, 0.044, 12.592], [8.324, 5.404, 11.838], [1.282, 9.613, 11.01], [7.98, 9.538, 10.08], [0.467, 5.274, 8.643], [5.087, 0.405, 11.694], [8.784, 8.043, 12.007], [6.602, 3.993, 13.824], [6.55, 6.152, 6.128], [5.541, 9.194, 24.778], [8.007, 7.775, 23.436], [2.992, 9.318, 24.892], [2.193, 9.463, 17.289], [10.528, 5.094, 17.443], [0.1, 7.602, 22.772], [7.153, 2.993, 15.543], [10.515, 9.345, 24.935], [9.843, 0.771, 24.582], [4.498, 9.464, 21.278], [2.664, 2.398, 21.197], [1.739, 2.467, 17.587], [9.61, 4.108, 24.449], [9.094, 3.436, 14.979], [0.133, 3.668, 19.748], [2.002, 10.173, 14.76], [4.828, 5.907, 20.299], [0.182, 4.204, 22.76], [3.103, 5.975, 24.819], [8.031, 3.923, 23.265], [3.716, 4.293, 20.359], [0.607, 2.434, 24.728], [8.476, 5.8, 24.91], [6.763, 9.379, 23.209], [9.478, 9.842, 14.896], [8.294, 0.426, 19.22], [5.16, 2.721, 20.957], [9.476, 0.431, 21.023], [5.571, 0.719, 22.973], [5.154, 8.596, 14.217], [4.246, 7.657, 24.33], [1.936, 2.43, 23.203], [6.4, 2.49, 19.03], [2.759, 7.684, 22.916], [1.648, 9.381, 23.285], [3.72, 7.147, 13.74], [4.298, 0.471, 24.583], [1.033, 5.625, 19.293], [6.56, 9.427, 17.396], [9.668, 7.45, 24.487], [0.416, 5.86, 24.791], [5.635, 7.646, 22.552], [2.837, 4.222, 22.975], [8.865, 2.148, 21.507], [5.824, 1.161, 25.59], [8.83, 7.582, 21.17], [7.755, 3.767, 19.664], [8.694, 2.38, 25.291], [6.972, 5.749, 23.392], [3.408, 3.677, 16.88], [8.082, 0.29, 23.861], [0.233, 0.541, 22.825], [4.366, 4.358, 24.484], [1.971, 6.079, 14.14], [5.968, 6.738, 14.938], [3.067, 0.409, 19.322], [5.415, 4.52, 22.843], [3.522, 2.435, 24.653], [4.62, 3.301, 18.593], [0.544, 1.931, 14.118], [0.427, 1.034, 19.657], [5.595, 6.187, 24.766], [2.776, 0.566, 23.061], [1.73, 5.885, 23.221], [8.968, 4.179, 21.082], [5.206, 3.767, 15.962], [6.054, 3.714, 25.27], [8.976, 7.739, 17.19], [5.368, 7.732, 20.388], [9.849, 8.894, 19.882], [0.615, 9.228, 15.764], [6.884, 2.228, 24.351], [8.644, 6.349, 14.484], [2.476, 1.31, 13.67], [6.162, 7.276, 11.88], [0.065, 2.388, 18.323], [8.128, 9.56, 21.657], [4.405, 8.992, 15.932], [10.318, 10.05, 17.501], [7.488, 1.188, 14.766], [7.794, 5.891, 21.578], [4.724, 9.925, 17.53], [1.403, 7.514, 18.826], [7.28, 7.913, 19.8], [2.004, -0.066, 12.2], [3.095, 2.214, 15.278], [5.68, 0.632, 19.6], [4.393, 8.499, 18.741], [7.799, 4.72, 16.64], [3.862, 4.192, 13.305], [1.237, 8.053, 11.308], [8.461, 9.273, 18.183], [5.077, 5.23, 14.203], [1.613, 9.466, 19.149], [2.093, 5.532, 21.024], [4.23, 0.927, 21.009], [3.045, 5.23, 15.664], [9.4, 5.658, 15.937], [6.924, 1.997, 17.283], [0.589, 4.622, 14.368], [9.903, 6.053, 20.424], [1.593, 9.468, 21.169]]}, "run_times": ["melt and quench of 2 cells with the learned potential PET-MAD, 64 runs (174 atoms): 2,227 to 6,177 s each on 4 vCPUs (AMD EPYC, Intel Xeon).", "r²SCAN relaxation, 127 runs (174 atoms): 573 to 6,241 s each on 16 vCPUs (AMD EPYC, Intel Xeon).", "HSE06 single point, 4 runs (174 atoms): 844 to 1,177 s each on 16 vCPUs (AMD EPYC)."]}